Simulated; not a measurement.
{"formula": "Rb2Pu2O5", "space_group": "P4/mmm", "property": "effective masses", "method": {"name": "r²SCAN without spin–orbit coupling or phonons, as the bare bands' conductivity masses, averaged over each edge's carriers at 300 K", "program": "The DFT code and BoltzTraP2 26.3.1"}, "notes": ["A carrier's mass is the harmonic mean over directions.", "The distance to the next band is the least at one k-point, among the states within 0.1 eV of the edge.", "The masses are averaged over magnetic domains.", "The moments are held in their order, which a real crystal may have lost at 300 K. Another order, even of nearly the same energy, can halve or double a heavy mass.", "Values are capped at 50 mₑ. A heavier mass is only rough, and the interpolation's noise can make it far too light.", "In reality an actinide's 5f bands are much changed by spin–orbit coupling and by correlation, which are left out, so the figures for any edge that is made of them are only a rough guide.", "The remaining notes are on the crystal's structure and ground state.", "A partly filled 5f shell has several states in r²SCAN, and a calculation can end in one that is up to 0.1 eV per atom above the lowest, with another gap and another ranking of the magnetic orders.", "r²SCAN puts the filled 5f levels of plutonium too high and the empty ones too low, so the real gap may be much wider than r²SCAN's, as it was by 1.5 to 2 eV in our tests of three dioxides.", "The ground state's two gaps alone don't show whether spin–orbit coupling has inverted the bands.", "With spin–orbit coupling a gap in r²SCAN is usually too narrow, unless the bands are inverted, so it needn't be nearer the real one than the gap without.", "r²SCAN can choose the wrong magnetic order, or give one to a crystal that really has none."], "caution": "Some of these results are doubtful; see the notes after them.", "values": {"electron_mass_mₑ": 5.7, "electron_masses_by_direction_mₑ": {"in the ab plane": 3.8, "along c": "over 50"}, "electron_density_of_states_mass_mₑ": 7.8, "effective_density_of_conduction_states_at_300_K_per_cm3": 5.4e+20, "distance_to_the_next_conduction_band_of_its_spin_eV": 0.06, "hole_mass_mₑ": 3.3, "hole_masses_by_direction_mₑ": {"in the ab plane": 2.2, "along c": "over 50"}, "hole_density_of_states_mass_mₑ": 4.1, "effective_density_of_valence_states_at_300_K_per_cm3": 2.1e+20, "distance_to_the_next_valence_band_of_its_spin_eV": 0.1}, "structure": {"cell": {"a": 4.316, "c": 9.051}, "sites": [["Rb", "1a", 0, 0, 0], ["Rb", "1b", 0, 0, 0.5], ["Pu", "2h", 0.5, 0.5, 0.2368], ["O", "1c", 0.5, 0.5, 0], ["O", "4i", 0, 0.5, 0.2709]], "relaxed_in": "r²SCAN", "starting_structure": "a calculated one from the Materials Project"}, "ground_state": {"method": "r²SCAN", "program": "dft", "energy_above_hull_meV_per_atom": 127, "magnetic_order": "antiferromagnetic"}, "notes_on_the_results": {"notes": ["Spin–orbit coupling, which is left out, takes much of r²SCAN's gap, so the real masses may be far from these, and even several times lighter.", "Electrons: 3.79 mₑ in the ab plane and over 100000 along c, with a harmonic mean of 5.68. Their density-of-states mass, with all bands and valleys, is 7.77 mₑ. At the edge's own wavevector, the next band of its spin lies 0.06 eV higher. Among the states within 0.1 eV of the edge, that vertical distance is no smaller.", "Holes: 2.18 mₑ in the ab plane and over 100000 along c, with a harmonic mean of 3.27. Their density-of-states mass, with all bands and valleys, is 4.11 mₑ. At the edge's own wavevector, the next band of its spin lies 0.17 eV lower. Among the states within 0.1 eV of the edge, that vertical distance falls to about 0.10 eV.", "The gap of these bands, 0.27 eV, is well under HSE06's, 2.30, so their edges may be other states than the real ones, or have other shapes.", "The magnetic cell is twice as large as the crystal's primitive cell. That folds the bands, so the next band can be the same one, brought from another wavevector.", "The remaining notes are on the crystal's structure and ground state.", "The ground state's moments on plutonium are the spins alone, without the orbital moments that spin–orbit coupling brings. The real moments on plutonium, and their order, may be quite different, or they may vanish.", "A distortion to a lower symmetry shifts atoms by up to 0.06 Å, which is averaged out in the structure that is given."], "on_the_method": {"known_error": "We have no test on magnets or on bands as narrow as its electrons' and holes', whose masses depend strongly on the functional, and whose real carriers often hop as small polarons."}}, "run_times": {"this_property": ["r²SCAN single point with band energies, 6 runs (18 atoms, 128 k-points, spin-polarised): from 32 s (bands at 42 k-points) to 2.4 min (bands at 320 k-points) on 16 vCPUs, summing to 8.3 min.", "BoltzTraP2, band interpolation and Boltzmann transport (18 atoms, 14 bands, 262 irreducible k-points): 5 s on 4 vCPUs (AMD EPYC).", "Together these used 2.2 vCPU-hours."]}}